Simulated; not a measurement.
{"film": "amorphous InGaZnO₄ (cooled at 270 K/ps)", "defect": "one added H", "method": "Plane-wave PAW DFT in VASP 6.6.1, with the potentials In_d, Ga_d_GW, Zn, O and H, at 450 eV, in a periodic amorphous cell of about 72 metal atoms, made self-consistent at the one k-point (¼, ¼, ¼). Each run begins with a rough one in PBEsol, which in a charged cell gives a BRMIX warning, as it starts from neutral atoms. Every run is a single point at a structure that r²SCAN relaxed in our DFT code, in a cell that a learned potential had quenched. A defect's structure is a minimum from a search about one site. It needn't be the lowest there, nor its charge the stable one. The cell has one defect for about 100 O, and a uniform background cancels any charge. Its O are matched to the perfect film's by the least movement, which also names any vacant site, and a distance from the defect is from the nearest of that site and its H. r²SCAN and LAK are meta-GGAs, and HSE06 is a screened hybrid. A shift is a core electron's binding energy, as XPS sees it, less its element's mean in the perfect cell. An initial-state shift has no hole, and is that of the depth of r²SCAN's 1s level, for the metals too. A shift with the hole comes from the cost in total energy of taking an electron from one atom's O 1s, In 3d, Ga 2p or Zn 2p shell and out of the cell, while the valence electrons relax, without spin, and the atoms and the other core electrons are held. That cost less the 1s level's depth is set against its mean over eight O, or two atoms of that metal, drawn at random from the perfect cell, and the difference is added to the initial-state shift. A defect's cell is aligned with the perfect one on the levels of the half of the atoms that lie furthest from the defect. The atoms described are any hydroxyl's O, the nearest metal to any H on metal and, where electrons are trapped, the nearby metal or pair of metals whose spheres gain most s electrons in r²SCAN. Beside an H, those must also match the metals that hold the electrons in our DFT code. If that leaves no O or no metal, the most changed one is added, which is that within 4 Å whose 1s level the defect moves most, up or down. In, Ga and Zn count as bonded to O within 2.65, 2.35 and 2.5 Å, and to H within 2.45, 2.2 and 2.25, and H to O within 1.3.", "film's_making": "The film is modelled by 8 cubic, periodic and stoichiometric cells of 168 atoms, with no surface and no hydrogen of their own. A learned potential cooled each from a melt, at 270 K/ps from 1,900 to 700 K, at no pressure. r²SCAN relaxed the cells to zero pressure, though a cube keeps a shear stress of about 1 GPa, and aged them: it put a vacancy (neutral, and +2) or a proton at each O, or a hydride beside each metal atom, relaxed, undid that and relaxed again, and kept any form that was over 0.04 eV lower with no O–O or metal–metal bond. A wider search can still find lower ones. A sputtered or ALD film isn't made so, and its structure may differ.", "known_errors": "An initial-state shift can have the wrong sign beside a defect: in our first 450 or so defects, r²SCAN's hole added 0.4 to 1.0 eV at a hydroxyl, and took 0.3 to 1.0 eV from a metal with trapped electrons, 0.2 ± 0.1 from a hydride's metal and 0.1 ± 0.2 from an O beside a vacancy. Beside a charged defect that was alone, with no free carriers, the shifts would be roughly 0.2 eV higher for each positive charge and lower for each negative one, which can be 100% of them, and that isn't added. The few drawn atoms leave the zero of the shifts with a hole unsure by about 0.04 eV, or 8% of a shift of 0.5 eV. In five defects' cells, a cutoff of 600 eV or four k-points moved r²SCAN's shifts by at most 0.01 eV, or 2% of their mean size. Between gases, such shifts were within about 5% of those of PySCF with all electrons, though each metal had only two or three gases. No larger cell was tried, and no second code has repeated a film.", "lab_check": "Against hydroxyls' measured O 1s shifts in eight crystalline hydroxides and oxyhydroxides, r²SCAN's were 14% (0.16 eV) off on average, mostly too small, which passes our bar of 25%. LAK's and HSE06's were 12% off. In amorphous InGaZnO₄, ZnGa₂O₄ and ZnAl₂O₄, seven separations of O 1s from a metal's line, less the same in that metal's own oxide, were 92% (0.23 eV) off in r²SCAN, which misses that bar, though the sources themselves scatter by 0.1 to 0.3 eV. The shifts of metal–metal bonds in GaSe and InSe had the right sign and were 33% too small, but are too few for a test. No shift at a vacancy or a hydride was checked.", "series": "XPS shifts: added H atoms in amorphous InGaZnO₄ (cooled at 270 K/ps)", "cell": {"name": "cell 3, site 91", "atoms_with_no_defect": "In24 Ga24 Zn24 O96", "side_Å": 13.01, "film's_density_g/cm³": 5.75}, "charge": "−1", "hydrogen_is": "H on metal", "atoms_within_4_Å_of_the_defect_or_described_below,_by_their_numbers_in_this_cell,_xyz_in_Å": "H 168: 0.00 0.00 0.00; Zn 70: 0.80 -0.78 1.17; In 21: -0.39 1.65 -0.50; O 74: -0.55 -1.90 -1.31; O 143: -2.37 0.57 -0.65; O 96: 1.21 0.87 -2.04; Ga 27: 0.26 -0.70 -2.43; O 160: 2.28 -1.25 0.03; O 91: 1.25 0.80 2.31; O 83: -1.31 2.00 1.38; O 111: -0.37 -2.18 1.83; Zn 63: 2.85 0.32 -0.90; In 14: -2.57 -1.41 -1.26; O 134: 0.95 3.35 -0.02; Ga 40: -3.00 1.35 1.29; Zn 49: -2.33 -1.92 1.86; O 159: -1.23 0.06 -3.34; In 13: -0.45 -3.56 0.02; O 84: -0.93 3.08 -1.98; O 78: 3.47 1.63 0.44; Zn 58: -0.25 3.53 1.71; Ga 25: 3.03 1.27 2.23; Ga 37: 0.50 0.32 3.93", "about_this_form": ["This form came from a search for H on metal, which usually isn't the lowest at this charge: in r²SCAN a hydroxyl beside a metal–metal bond is often lower."], "atoms": [{"line": "O 1s of atom 96", "is": "the most changed O within 4 Å", "neighbours_(and_how_many_O_each_metal_has)": "Ga at 1.88 Å (4 O), Zn at 2.02 Å (4 O), Zn at 2.07 Å (4 O), In at 2.35 Å (5 O)", "from_the_defect_Å": 2.53, "in_the_perfect_film": "Ga at 1.88 Å (4 O), Zn at 2.09 Å (4 O), Zn at 2.14 Å (4 O), In at 2.18 Å (5 O)", "moved_from_there_Å": 0.23, "initial-state_shift_in_r²SCAN_eV": 0.34, "of_which_the_change_from_the_perfect_film_eV": -0.51, "shift_with_the_hole_eV": {"r²SCAN": 0.23, "LAK": 0.23, "HSE06": 0.22}}, {"line": "Zn 2p of atom 70", "is": "the nearest metal to an H on metal", "neighbours": "O at 1.92, 1.94 and 2.00 Å; H at 1.62 Å; nearest metal Ga at 2.98 Å", "from_the_defect_Å": 1.62, "in_the_perfect_film": "O at 1.88, 1.90, 2.00 and 2.47 Å; nearest metal Ga at 3.01 Å", "moved_from_there_Å": 0.16, "initial-state_shift_in_r²SCAN_eV": 0.45, "of_which_the_change_from_the_perfect_film_eV": -0.37, "shift_with_the_hole_eV": {"r²SCAN": 0.07, "LAK": 0.02, "HSE06": 0.06}}], "other_atoms_within_4_Å": {"columns": "the atom (and its neighbours), its distance from the defect in Å, its initial-state shift in r²SCAN, and the change in that from the perfect film, in eV", "rows": ["In 21 (5 O and 1 H, was 5 O) 1.77 -0.14 -0.33", "O 74 (In2Ga, was In2GaZn) 2.37 -0.11 -0.47", "O 143 (In2GaZn) 2.52 -0.27 -0.03", "Ga 27 (4 O) 2.55 0.16 -0.12", "O 160 (GaZn2) 2.60 -0.34 -0.15", "O 91 (Ga2Zn) 2.75 0.14 -0.26", "O 83 (InGaZn) 2.77 -0.63 -0.36", "O 111 (InZn3) 2.87 0.28 -0.04", "Zn 63 (4 O) 3.01 -0.21 -0.09", "In 14 (5 O) 3.19 -0.13 -0.16", "O 134 (In2GaZn) 3.48 -0.25 -0.06", "Ga 40 (5 O) 3.54 -0.16 -0.01", "Zn 49 (4 O) 3.54 0.02 0.02", "O 159 (In2Ga) 3.56 0.15 -0.06", "In 13 (6 O) 3.59 -0.14 -0.10", "O 84 (In2Ga) 3.77 0.03 0.06", "O 78 (InGaZn2) 3.86 0.25 -0.01", "Zn 58 (4 O) 3.94 -0.55 -0.07", "Ga 25 (4 O) 3.97 -0.28 -0.08", "Ga 37 (4 O) 3.97 -0.20 -0.05"]}, "initial-state_shifts_in_r²SCAN_of_the_cell's_96_O": {"mean_change_from_the_perfect_film_of_the_11_within_4_Å_eV": -0.17, "greatest_eV": {"here": 0.86, "at_the_same_sites_in_the_perfect_film": 1.0}, "number_over_+0.8_eV": {"here": 2, "at_the_same_sites_in_the_perfect_film": 6}}, "rough_addition_to_the_shifts_beside_the_defect_if_it_were_alone,_with_no_background_or_free_carriers,_as_a_point_charge_in_the_film's_calculated_static_permittivity_eV": -0.21, "mean_seconds_for_one_hole_on_16_vCPUs,_with_the_last_two_starting_from_r²SCAN's_orbitals": {"the start in PBEsol": 293, "r²SCAN": 477, "LAK": 526, "HSE06": 3083}, "run_times": ["r²SCAN ground state, with core levels and field gradients, in VASP, 2 runs (168 to 169 atoms): 626 to 895 s each on 16 vCPUs (AMD EPYC).", "single points with a core hole in r²SCAN, then LAK, then HSE06, in VASP, 2 runs (169 atoms): 3,802 to 4,962 s each on 16 vCPUs (AMD EPYC, Intel Xeon).", "LAK ground state, with core levels and field gradients, in VASP (169 atoms): 930 s on 16 vCPUs (Intel Xeon).", "HSE06 ground state, with core levels and field gradients, in VASP (169 atoms): 2,329 s on 16 vCPUs (Intel Xeon)."]}